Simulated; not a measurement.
{"formula": "La2O3", "space_group": "P-3m1", "property": "band gap under pressure", "method": {"name": "r²SCAN, from cells of slightly less and more volume with the shape and atoms relaxed, at 0 K", "program": "dft", "known_error": "In our tests of r²SCAN on nine mostly stiff crystals without moments, the gap's dE/d ln V was on average 1.0 eV from the measured one and its dE/dP 7 meV per GPa, though a soft crystal's error per GPa can be many times that."}, "notes": ["The remaining notes are on the crystal's structure and ground state.", "The gap in r²SCAN is typically 20 to 30% too narrow, by our tests."], "caution": "Some of these results are doubtful; see the notes after them.", "structure": {"cell": {"a": 3.935, "c": 6.126}, "sites": [["La", "2d", "1/3", "2/3", 0.2461], ["O", "1a", 0, 0, 0], ["O", "2d", "1/3", "2/3", 0.6461]], "relaxed_in": "r²SCAN", "starting_structure": "a calculated one from the Alexandria database"}, "values": {"gap_slope_with_pressure_meV_per_GPa": 3.6, "gap_slope_with_log_volume_eV": -0.41, "least_direct_gap_slope_with_log_volume_eV": -0.06, "hydrostatic_bulk_modulus_GPa": 116}, "measured": ["The measured bulk modulus is 113 GPa (quoted by Ibáñez et al., arXiv:2005.12956, 2020).", "Another published value of the bulk modulus is 102 ± 5 GPa, fitted with a pressure derivative of 9.8, by high-pressure x-ray diffraction, on a powder (Irshad et al., Journal of Alloys and Compounds, 2020).", "Crystals usually soften as they warm, so a modulus that is measured at room temperature tends to lie below the true one at 0 K.", "A bulk modulus that is fitted to volumes under pressure depends on how fast the fit lets it rise with pressure, and can be off by several per cent. At room temperature it also tends to lie below its value at 0 K.", "Measured: bulk modulus 113 GPa (A-type hexagonal).", "Measured: bulk modulus 113 GPa (powder, high-pressure equation of state)."], "ground_state": {"method": "r²SCAN", "program": "dft", "energy_above_hull_meV_per_atom": 0, "band_gap_eV": 4.23, "magnetic_order": "none"}, "notes_on_the_results": {"notes": ["With 2% less and more volume (steps of 0.02 in ln V), and the shape and atoms relaxed, the pressure changes by +2.41 and −2.24 GPa, which is a bulk modulus of 116 GPa. Each 1% of volume changes a by 0.18% and c by 0.63%.", "The r²SCAN gap changes by +6 meV when squeezed and by −10 meV when stretched, so dE/d ln V is −0.41 eV and dE/dP is 3.6 meV per GPa.", "The least direct gap changes by 0 meV when squeezed and by −2 meV when stretched, so its dE/d ln V is −0.06 eV and its dE/dP is 0.5 meV per GPa. The two sides differ, so that slope is rough.", "A slope of under 1 eV in the volume is within the method's error, so even its sign is unsure.", "The remaining notes are on the crystal's structure and ground state.", "The crystal's relaxation moved far from the starting structure.", "The crystal's relaxation began in space group C2/m with 15 atoms in the primitive cell, and ended within 0.03 Å of the higher symmetry of space group P-3m1."]}, "run_times": {"this_property": ["r²SCAN relaxation in a fixed cell, 7 runs (5 atoms, 450 k-points): from 7 s (1 step) to 13 s (4 steps) on 4 vCPUs (AMD EPYC), summing to 63 s.", "r²SCAN single point with band energies, 3 runs (5 atoms, 144 k-points, bands at 40 k-points): 5 to 6 s each on 4 vCPUs (AMD EPYC), summing to 17 s.", "Together these used 5.3 vCPU-minutes."]}}